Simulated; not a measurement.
{"formula": "Zr", "space_group": "Im-3m", "property": "surface energy and work function", "of": {"face": "(3 1 0)", "termination": "half a plane of Zr, with Zr at 1.13 Å beneath it as cut"}, "method": {"name": "r²SCAN on a slab", "program": "dft", "known_error": "In our r²SCAN tests, work functions were 0.2 eV too low on average and up to 0.7 (37 faces of 16 crystals), and five elements' mean surface energies within 21% of measurement; compounds' are untested."}, "notes": ["The surface stress is rough: in our test on one face of a metal, it went from 0.8 to 1.9 N/m with the mesh and the thickness.", "The cut leaves half of one plane on each side, and a face that ends in a whole plane can have very different values.", "The cut breaks 49.4 Zr–Zr (3.10 to 3.58 Å) bonds per nm², for the two new faces together.", "The slab is bare and stoichiometric. A learned potential (PET-OMat) chose its cut and starting positions, from which r²SCAN relaxed it, with its middle held. A reconstruction may have been missed, and no other thickness was tried.", "The remaining notes are on the crystal's structure and ground state.", "A real form can lie above another if it is made at high pressure or temperature. DFT can also misrank two forms, as r²SCAN puts rutile above anatase, and hcp Co above bcc."], "caution": "Some of these results are doubtful; see the notes after them.", "values": {"surface_energy_J_per_m2": 1.6, "work_function_eV": 3.4, "tensile_surface_stress_averaged_over_directions_N_per_m": 0.9, "outer_atoms_move_out_from_slab_middle_A": {"Zr": -0.4}}, "measured": ["Measured on Zr (α (hcp), P63/mmc): mean surface energy 1.9 J/m².", "Measured on Zr (Im-3m): work function 4.13 eV (above the allotropic transition point).", "Measured on Zr (β (bcc), Im-3m): work function 4 eV (polycrystal)."], "structure": {"cell": {"a": 3.579}, "sites": [["Zr", "2a", 0, 0, 0]], "relaxed_in": "r²SCAN", "starting_structure": "a calculated one from the Materials Project", "slab": {"atoms": 28, "thickness_A": 15.8, "surface_cell": {"a": 3.58, "b": 11.32, "gamma": 90.0}}}, "ground_state": {"method": "r²SCAN", "program": "dft", "energy_above_hull_meV_per_atom": 131, "magnetic_order": "none"}, "notes_on_the_results": {"notes": ["Relaxed in a learned potential, the crystal itself gains a little by distorting, which may have lowered this surface energy by up to 0.10 J/m².", "Another cut of this face gives 1.58 J/m².", "The remaining notes are on the crystal's structure and ground state.", "Another structure of this formula, a measured one (COD 9008523) in space group P6_3/mmc, lies 119 meV per atom below the crystal."]}, "run_times": {"this_property": ["The learned potential PET-OMat, first guess at the structure, which DFT may not use (1 atom): 9 s on 4 vCPUs (AMD EPYC).", "The learned potential PET-OMat, screening and relaxations of candidate slabs, 3 runs (at most 112 atoms): from 20 s (1 face) to 57 s (7 faces) on 16 vCPUs (AMD EPYC), summing to 1.8 min.", "r²SCAN relaxation in a fixed cell, 3 runs (cell with vacuum): from 13 s (9 atoms, 121 k-points, 4 steps) to 86 s (28 atoms, 44 k-points, 6 steps) on 16 vCPUs (AMD EPYC), summing to 2.1 min.", "r²SCAN relaxation in a fixed cell (6 atoms, 144 k-points, cell with vacuum, 5 steps): 28 s on 4 vCPUs (AMD EPYC).", "r²SCAN single point, 5 runs: from 17 s (1 atom, 9,472 k-points) to 54 s (1 atom, 14,848 k-points) on 4 vCPUs (AMD EPYC), summing to 2.4 min.", "r²SCAN single point, 3 runs: from 23 s (2 atoms, 4,640 k-points) to 50 s (28 atoms, 80 k-points, cell with vacuum) on 16 vCPUs (AMD EPYC), summing to 1.9 min.", "Together these used 1.7 vCPU-hours.", "These runs were for 4 cuts of its faces together."]}}